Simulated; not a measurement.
{"formula": "LiCa2Fe2N3", "space_group": "C2/c", "property": "band gap", "method": {"name": "HSE06, without phonons or spin–orbit coupling", "program": "dft", "known_error": "In our tests on 44 magnetic insulators of 3d metals, HSE06 missed the measured gap, mostly an edge of absorption, by 0.7 eV on average, and was usually too wide."}, "notes": ["HSE06's band edges were sought on its k-mesh, at points where the ground state's bands lie at or near their edges, and where its own levels pointed to a narrower gap. So a place that symmetry doesn't fix is usually taken from those bands, and is only rough.", "HSE06 can open a false gap in a magnetic chalcogenide, pnictide or intermetallic compound of V, Cr, Fe, Co or Ni that is really a metal, or make a real gap far too wide: in one of our tests three times the measured one.", "Coordinates of k are in the reciprocal axes of the conventional cell.", "The remaining notes are on the crystal's structure and ground state.", "r²SCAN can choose the wrong magnetic order, or give one to a crystal that really has none."], "structure": {"cell": {"a": 6.281, "b": 10.994, "c": 6.323, "beta": 94.3}, "sites": [["Li", "4e", 0, 0.1841, 0.25], ["Ca", "8f", 0.2436, 0.0624, 0.9006], ["Fe", "8f", 0.1267, 0.2973, 0.6069], ["N", "4e", 0, 0.5782, 0.25], ["N", "8f", 0.1378, 0.1335, 0.527]], "relaxed_in": "r²SCAN", "starting_structure": "a calculated one from the Open Quantum Materials Database"}, "values": {"band_gap_eV": 1.44, "gap_type": "indirect", "valence_top_at": "Γ", "conduction_bottom_at": "near k = (0.27, 1, −0.46)", "least_direct_gap_eV": 1.66, "least_direct_gap_at": "near k = (0.43, 0, −0.44)"}, "ground_state": {"method": "r²SCAN", "program": "dft", "energy_above_hull_meV_per_atom": 0, "band_gap_eV": 0.69, "magnetic_order": "antiferromagnetic"}, "run_times": {"this_property": ["HSE06 single point with band energies (16 atoms, 36 k-points, bands at 5 k-points, spin-polarised): 69 s on 16 vCPUs (Intel Xeon)."]}}